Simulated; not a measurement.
{"formula": "LiGaS2", "space_group": "Pna2_1", "property": "the band gap as a Kohn–Sham gap plus an explicit derivative discontinuity", "method": {"name": "the GLLB-SC potential, starting from the crystal as relaxed in r²SCAN", "program": "GPAW 26.7.0", "run_in": "GLLB-SC", "in_general": "Kuisma and colleagues' potential (2010) models exact exchange, and jumps when an electron is added. It runs self-consistently on the ground state's structure, in any antiferromagnetic order, without spin–orbit coupling. Against measured gaps (Tran and Blaha's list, 2017), at measured cells, ours err by 0.35 eV without bias for 29 common s–p semiconductors. They average 0.8 eV too high for 19 wide-gap insulators, and 0.9 too low for four copper(I) compounds. GPAW gives the levels and the discontinuity, and our own scripts find the band edges. Any check in JDFTx uses pseudopotentials from an atomic solver of our own, since it can't read GPAW's files."}, "structure": {"cell": {"a": 6.532, "b": 7.87, "c": 6.244}, "sites": [["Li", "4a", 0.0854, 0.1224, 0], ["Ga", "4a", 0.0734, 0.626, 0.0037], ["S", "4a", 0.0663, 0.6163, 0.3699], ["S", "4a", 0.0944, 0.1363, 0.3892]], "relaxed_in": "r²SCAN", "starting_structure": "a measured one from the Crystallography Open Database"}, "values": {"band_gap_in_GLLB-SC_in_eV": 5.06, "excess_of_the_least_direct_gap_over_the_band_gap_in_GLLB-SC_in_eV": 0}, "notes_on_the_results": {"notes": ["Band gap in GLLB-SC, by GPAW, on the structure that r²SCAN gave: 5.06 eV, direct, at Γ.", "The Kohn–Sham levels lie 3.64 eV apart, and the derivative discontinuity raises the empty ones by 1.42 eV.", "Band gap in r²SCAN itself, by our DFT code in the ground state: 3.66 eV, direct, at Γ."]}, "run_times": {"this_calculation": ["GPAW, GLLB-SC ground state and band-edge search (16 atoms, 36 k-points): 4.0 min on 16 vCPUs (AMD EPYC)."]}}